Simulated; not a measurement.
{"formula": "Li2SiF6", "space_group": "P321", "property": "relaxed structure and formation energy", "method": {"name": "r²SCAN", "program": "dft", "known_error": "On oxides and halides in our tests, it missed measured formation enthalpies by 0.07 eV per atom and volumes by 1% on average. Its competing phases and elements may have used any of our builds. Put on one zero, their energies agreed within 0.13 meV per atom in nine of ten, but about one magnetic run in fifty ended in another state."}, "notes": ["A learned potential took the relaxation's first steps, and DFT finished it. No distortion of lower symmetry was looked for, except any that an order of spins or orbitals brings, so the crystal may be unstable against one.", "The hull is built from a list of measured and predicted phases of these elements, in the same method. Most of those were relaxed by a learned potential and then loosely by DFT, which in a few left the potential's cell as it was.", "A label such as Li1 counts that element's sites, in the structure's order.", "The formation energy is relative to bcc Li, diamond Si and F₂ molecules.", "The gap of a halide in r²SCAN is typically 25 to 35% too narrow, by our tests."], "structure": {"cell": {"a": 8.164, "c": 4.505}, "sites": [["Li", "3e", 0.3681, 0, 0], ["Li", "3f", 0.7028, 0, 0.5], ["Si", "1a", 0, 0, 0], ["Si", "2d", "1/3", "2/3", 0.5114], ["F", "6g", 0.0943, 0.197, 0.7869], ["F", "6g", 0.1372, 0.5823, 0.7261], ["F", "6g", 0.2261, 0.4697, 0.2972]], "relaxed_in": "r²SCAN", "before_relaxation": {"source": "a calculated one from the Materials Project", "space_group": "P321", "cell": {"a": 8.129, "c": 4.473}, "sites": [["Li", "3e", 0.3676, 0, 0], ["Li", "3f", 0.7026, 0, 0.5], ["Si", "1a", 0, 0, 0], ["Si", "2d", "1/3", "2/3", 0.5119], ["F", "6g", 0.0947, 0.1981, 0.785], ["F", "6g", 0.1359, 0.5821, 0.7282], ["F", "6g", 0.2249, 0.4684, 0.2959]]}}, "values": {"formation_energy_eV_per_atom": -3.384, "energy_above_hull_meV_per_atom": 0, "cohesive_energy_eV_per_atom": 4.84, "band_gap_eV": 9.58, "gap_is_direct": true, "least_direct_gap_eV": 9.58, "density_g_per_cm3": 2.99, "volume_Å3_per_atom": 9.63, "magnetic_order": "none", "dimensions_of_bonding": 3, "is_polar": false, "nearest_neighbours_Å": {"Si–F": 1.69, "Li–F": 1.93}, "neighbours": {"Li1": "6 F (2 at 1.97, 2 at 2.09 and 2 at 2.13 Å) [LiF₆ octahedron, angles 67 to 106°]", "Li2": "6 F (2 at 1.93, 2 at 1.99 and 2 at 2.09 Å) [LiF₆ octahedron, angles 71 to 100°]", "Si1 and Si2": "6 F at 1.69 to 1.70 Å [SiF₆ octahedron]", "F1, F2 and F3": "1 Si at 1.69 to 1.70 Å and 2 Li at 1.93 to 2.13 Å"}, "shortest_distances_of_other_pairs_Å": {"Li–Si": 2.88, "Li–Li": 3.54}, "lowest_mixture_of_other_formulas": [{"formula": "LiSiF5", "space_group": "C2/c", "share_of_atoms": 0.778, "formation_energy_eV_per_atom": -3.344, "structure_is_from": "Alexandria"}, {"formula": "LiF", "space_group": "Fm-3m", "share_of_atoms": 0.222, "formation_energy_eV_per_atom": -3.171, "structure_is_from": "the Materials Project"}], "energy_above_that_mixture_meV_per_atom": -78}, "measured": ["Measured: density 2.8 g/cm³ (hexagonal).", "Measured: formation enthalpy -2880 kJ/mol (298.15 K).", "Measured: formation enthalpy -704.4 kcal/mol, or -3.394 eV/atom (298 K).", "Measured: formation enthalpy -704.4 kcal/mol (298 K)."], "notes_on_the_results": {"notes": ["Through its 6 F, Li1 shares an edge with 1 Si, and corners with 6 Li (Li–F–Li 122 to 123°) and 4 Si. Through its 6 F, Li2 shares edges with 2 Si, and corners with 6 Li (Li–F–Li 122 to 123°) and 2 Si. Through its 6 F, each Si shares edges with 3 Li, and corners with 6 Li.", "Another structure of this formula, one built by analogy with a form of Li₂GeF₆, in space group P4_2/mnm, lies 3 meV per atom above the crystal, which counts as a tie, and its volume is about 2% smaller.", "The relaxed crystal is itself among the listed phases, one from the Materials Project, and the Materials Project or the COD lists a sample in its space group.", "No moments survive from a start with parallel spins.", "The band gap is direct, at Γ."]}, "run_times": {"relaxation_and_ground_state": ["r²SCAN single point, 2 runs (27 atoms): 20 s (36 k-points, spin-polarised) and 21 s (180 k-points) on 4 vCPUs (AMD EPYC).", "r²SCAN relaxation (27 atoms, 36 k-points, 4 steps): 16 s on 4 vCPUs (AMD EPYC).", "r²SCAN single point with band energies (27 atoms, 36 k-points, bands at 54 k-points): 11 s on 16 vCPUs (AMD EPYC).", "r²SCAN single point with band energies (27 atoms, 36 k-points, bands at 3 k-points): 10 s on 4 vCPUs (AMD EPYC).", "Together these used 7.4 vCPU-minutes."]}}